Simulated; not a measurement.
{"formula": "Rb4FeSbCl12", "space_group": "P4/mmm", "property": "refractive index and optical absorption", "method": {"name": "r²SCAN+U+rVV10 by independent particles, moved to HSE06's gap, without excitons, local fields, phonons or spin–orbit coupling", "program": "dft", "known_error": "We have no test on magnets, and in our tests on 54 other crystals with direct gaps over 1.2 eV, it missed the refractive index measured below the gap by 3% on average."}, "notes": ["In a magnet one shift for all transitions is crude, and those within an ion's own shell, which colour many such crystals, are missing. If p, d or f levels of Sb form a band edge, spin–orbit coupling mixes them, which can brighten a weak or forbidden transition, though not one that parity forbids.", "The onsets share the error of HSE06's gap. In our tests on 44 magnetic insulators of 3d metals, HSE06 missed the measured gap, mostly an edge of absorption, by 0.7 eV on average, and was usually too wide.", "The remaining notes are on the crystal's structure and ground state.", "In our tests on five chlorides and bromides, the gap in r²SCAN with a U was up to 1.5 eV too narrow.", "r²SCAN+U+rVV10 can choose the wrong magnetic order, or give one to a crystal that really has none."], "caution": "Some of these results are doubtful; see the notes after them.", "values": {"refractive_index_at_long_wavelengths": 1.82, "electronic_permittivity": 3.33, "refractive_index_at_589_nm": 2.0, "refractive_index_at_589_nm_by_polarisation": {"across c": 1.98, "along c": 2.04}, "birefringence_at_long_wavelengths": 0.017, "birefringence_at_589_nm": 0.062, "abbe_number": null, "onset_of_direct_absorption_at_1_per_μm_eV": 2.12, "onset_above_band_gap_eV": 0.33, "onset_of_direct_absorption_at_10_per_μm_eV": 3.96, "direct_absorption_at_589_nm_per_μm": 0.7, "efficiency_of_an_ideal_solar_cell_0.5_μm_thick_by_direct_absorption_percent": 15.7}, "structure": {"cell": {"a": 7.035, "c": 9.914}, "sites": [["Rb", "4i", 0, 0.5, 0.2233], ["Fe", "1a", 0, 0, 0], ["Sb", "1d", 0.5, 0.5, 0.5], ["Cl", "2g", 0, 0, 0.2434], ["Cl", "2h", 0.5, 0.5, 0.2589], ["Cl", "4j", 0.2409, 0.2409, 0], ["Cl", "4k", 0.2596, 0.2596, 0.5]], "relaxed_in": "r²SCAN+U+rVV10 (U = 2.5 eV on Fe)", "starting_structure": "a calculated one from the Materials Project"}, "ground_state": {"method": "r²SCAN+U+rVV10", "program": "dft", "energy_above_hull_meV_per_atom": 0, "magnetic_order": "antiferromagnetic"}, "notes_on_the_results": {"notes": ["Every transition is moved up by 0.82 eV, which makes the least direct gap 1.96 eV, as in HSE06. The band gap in HSE06 is 1.79 eV, and without phonons nothing is absorbed between the two. The calculated cell, of 36 atoms, is nearly 8 copies of a smaller one, whose bands it folds together, so the least direct gap here may be an indirect gap of that smaller cell.", "The transition across r²SCAN+U+rVV10's least direct gap is forbidden or nearly so: its Kane energy 2|p|²/m is under 0.01 eV. The first transition at that point whose mean Kane energy is 1 eV or more lies 2.05 eV higher.", "The polarisations' onsets lie close together: their spread, from where one reaches 1 per μm to where all do, is 0.02 eV.", "Up to 9 eV, the mean ε₂, smoothed by 0.1 eV, has 5 peaks, of which the lowest in energy and the most prominent are 0.89 at 2.8 eV, 2.6 at 4.2 eV, 1.4 at 5.8 eV and 3.5 at 7.5 eV.", "Light of 589 nm lies above the direct gap, so the index there is the real part of a complex one, which we haven't tested and which can change fast with the wavelength. The mean index rises by 0.0548 from 656 to 486 nm, for an Abbe number of 18.2, which doesn't count, since the crystal absorbs at or near those wavelengths.", "Sunlight (AM1.5G) offers 19.9 mA/cm² above the band gap of 1.79 eV, of which a film 500 nm thick on a mirror, with no reflection at its front, absorbs 11.6 by direct transitions. With only the radiative loss of a perfect absorber with that gap, a film's efficiency would be 15.7%."]}, "run_times": {"this_property": ["HSE06 single point with band energies (36 atoms, 16 k-points, bands at 4 k-points, spin-polarised): 99 s on 32 vCPUs (Intel Xeon).", "r²SCAN+U+rVV10 single point with independent-particle optics (36 atoms, 4×4×4 k-mesh, 336 bands, k·p interpolation between the k-points, spin-polarised): 2.9 min on 16 vCPUs (Intel Xeon).", "r²SCAN+U+rVV10 single point with independent-particle optics (36 atoms, 4×4×4 k-mesh, 1 k-point for the optics, 65 empty bands, spin-polarised): 57 s on 16 vCPUs (AMD EPYC).", "Together these used 1.9 vCPU-hours."]}}